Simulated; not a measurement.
{"formula": "Ta3Mo5", "space_group": "P2/m", "property": "relaxed structure and formation energy", "method": {"name": "r²SCAN", "program": "dft", "known_error": "On alloys and other crystals with few anions or none in our tests, it missed measured formation enthalpies by 0.05 eV per atom and volumes by 1.5% on average. Its competing phases and elements may have used any of our builds. Put on one zero, their energies agreed within 0.13 meV per atom in nine of ten, but about one magnetic run in fifty ended in another state."}, "notes": ["A learned potential took the relaxation's first steps, and DFT finished it. No distortion of lower symmetry was looked for, except any that an order of spins or orbitals brings, so the crystal may be unstable against one.", "The values with spin–orbit coupling rest on a further run, with no atom moved. All the others leave it out.", "The hull is built from a list of measured and predicted phases of these elements, in the same method. Most of those were relaxed by a learned potential and then loosely by DFT, which in a few left the potential's cell as it was.", "In our tests the cohesive energies of 22 transition metals missed by 0.4 eV per atom on average, and a compound carries its elements' errors in proportion.", "The states at the Fermi level are averaged over about 0.1 eV.", "A label such as Ta1 counts that element's sites, in the structure's order.", "The formation energy is relative to bcc Ta and bcc Mo."], "values": {"formation_energy_eV_per_atom": -0.179, "energy_above_hull_meV_per_atom": 14, "cohesive_energy_eV_per_atom": 6.68, "band_gap_eV": 0.0, "states_at_fermi_level_per_eV_per_atom": 0.49, "unenhanced_sommerfeld_coefficient_mJ_per_K2_per_mol_of_atoms": 1.15, "density_g_per_cm3": 12.94, "volume_Å3_per_atom": 16.41, "magnetic_order": "none", "formation_energy_with_spin_orbit_eV_per_atom": -0.185, "band_gap_with_spin_orbit_eV": 0.0, "states_at_fermi_level_with_spin_orbit_per_eV_per_atom": 0.48, "dimensions_of_bonding": 3, "is_polar": false, "nearest_neighbours_Å": {"Mo–Mo": 2.7, "Ta–Mo": 2.75}, "neighbours": {"Ta1": "10 Mo at 2.76 to 3.17 Å and 4 Ta at 3.17 Å", "Ta2": "10 Mo (7 at 2.75 to 2.80 and 3 at 3.19 to 3.20 Å) and 4 Ta (1 at 2.89, 1 at 3.15 and 2 at 3.17 Å)", "Mo1": "8 Mo (2 at 2.75, 4 at 3.22 and 2 at 3.24 Å) and 6 Ta (4 at 2.75 and 2 at 2.76 Å)", "Mo2": "8 Mo (5 at 2.72 to 2.78 and 3 at 3.21 to 3.24 Å) and 6 Ta at 2.80 to 3.20 Å", "Mo3": "8 Mo (3 at 2.70 to 2.72 and 5 at 3.21 to 3.29 Å) and 6 Ta (5 at 2.75 to 2.80 and 1 at 3.19 Å)"}, "lowest_mixture_of_other_formulas": [{"formula": "Ta2Mo3", "space_group": "I4/mmm", "share_of_atoms": 0.625, "formation_energy_eV_per_atom": -0.199, "structure_is_from": "Alexandria"}, {"formula": "TaMo2", "space_group": "I4/mmm", "share_of_atoms": 0.375, "formation_energy_eV_per_atom": -0.182, "structure_is_from": "OQMD"}], "energy_above_that_mixture_meV_per_atom": 14}, "structure": {"cell": {"a": 5.348, "b": 4.513, "c": 5.515, "beta": 99.6}, "sites": [["Ta", "1a", 0, 0, 0], ["Ta", "2n", 0.2419, 0.5, 0.371], ["Mo", "1c", 0, 0, 0.5], ["Mo", "2m", 0.4907, 0, 0.7463], ["Mo", "2n", 0.2597, 0.5, 0.8761]], "relaxed_in": "r²SCAN", "before_relaxation": {"source": "a calculated one from the Alexandria database", "space_group": "P2/m", "cell": {"a": 5.352, "b": 4.53, "c": 5.557, "beta": 99.87}, "sites": [["Ta", "1a", 0, 0, 0], ["Ta", "2n", 0.2431, 0.5, 0.3717], ["Mo", "1c", 0, 0, 0.5], ["Mo", "2m", 0.492, 0, 0.7474], ["Mo", "2n", 0.2584, 0.5, 0.8759]]}}, "notes_on_the_results": {"notes": ["Another structure of this formula, one from Alexandria in space group Immm, lies 10 meV per atom below the crystal. That structure has a formation energy of −0.189 eV per atom and 16.4 Å³ per atom, and is listed with 8 atoms in its primitive cell. On its own mesh of k-points, that structure's gap is zero in r²SCAN.", "No lower state came from starting with parallel spins."]}, "run_times": {"relaxation_and_ground_state": ["The learned potential PET-MAD, first guess at the structure, which DFT may not use (8 atoms): 11 s on 4 vCPUs (AMD EPYC).", "r²SCAN single point, 4 runs (8 atoms): from 7 s (72 k-points, spin-polarised) to 18 s (240 k-points, spin-polarised, light settings) on 4 vCPUs, summing to 51 s.", "r²SCAN single point (8 atoms, 672 k-points): 5 s on 16 vCPUs (AMD EPYC).", "r²SCAN relaxation, 2 runs (8 atoms, 6 steps): 7 s (280 k-points) and 22 s (672 k-points) on 16 vCPUs.", "r²SCAN single point with band energies (8 atoms, 336 k-points, bands at 454 k-points): 7 s on 16 vCPUs (AMD EPYC).", "r²SCAN single point with density of states (8 atoms, 168 k-points, 1,344-point k-mesh for the density of states): 11 s on 16 vCPUs (Intel Xeon).", "r²SCAN+SOC single point with density of states (8 atoms, 168 k-points, 1,344-point k-mesh for the density of states): 22 s on 16 vCPUs (AMD EPYC).", "Together these used 24 vCPU-minutes."]}}